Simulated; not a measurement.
{"formula": "Sr2CuO2F2", "space_group": "I4/mmm", "property": "lattice thermal conductivity", "of": {"temperature_K": 300}, "method": {"name": "the phonons' Boltzmann equation with three-phonon, four-phonon and isotope scattering but none by spins, and wave-like tunnelling between branches, on forces from r²SCAN", "program": "The DFT code, phono3py 4.13 and FourPhonon 1.3, with our own scripts for the force constants", "known_error": "In our test of r²SCAN near 300 K on 44 crystals that are bonded in three dimensions, it lay typically 13% above single crystals' measured values and 50% above polycrystals', and one in ten was off by a factor of 2. None of those was a metal or a magnet, or held hydrogen."}, "notes": ["The crystal is taken as perfectly ordered, and any mixing of its elements on one kind of site, as in a solid solution, would usually lower the conductivity, and greatly if their masses differ widely.", "The conductivity is a mean over directions, for the perfect lattice as it is at 0 K, whether or not that survives to this temperature.", "The force constants were fitted to the forces in 50 randomly displaced supercells, without the long-range forces of Born charges, for which the crystal's gap in r²SCAN is too narrow.", "The strongest bonds set the cubic forces' share, which says little of a loosely held atom.", "The carriers' medians are weighted by the heat that each mode carries, and that of the free path needn't be the product of the other two. These medians follow whichever modes still carry the heat, so more scattering can raise them.", "Branches are counted from the lowest at each wavevector.", "The phonons' mesh has 1,690 wavevectors, and a listed mode's share of the heat is that of all its equivalent wavevectors together. The modes nearest Γ also stand for the longer waves that the mesh misses, so their shares, and those of the lowest frequencies, depend on the mesh.", "Tunnelling between branches is in the conductivity, and is left out of the shares of the heat and of the medians.", "The heat capacity and the diffusivity too are the vibrations' alone.", "Wavevectors q are in the reciprocal axes of the conventional cell.", "The remaining notes are on the crystal's structure and ground state.", "r²SCAN can choose the wrong magnetic order, or give one to a crystal that really has none."], "caution": "The crystal's structure or ground state is in some doubt; see the notes after the results.", "structure": {"cell": {"a": 3.957, "c": 12.812}, "sites": [["Sr", "4e", 0, 0, 0.3658], ["Cu", "2a", 0, 0, 0], ["O", "4c", 0, 0.5, 0], ["F", "4d", 0, 0.5, 0.25]], "relaxed_in": "r²SCAN", "starting_structure": "a calculated one from the Materials Project"}, "values": {"conductivity_W_per_m_K": 7.3, "conductivity_by_axis_W_per_m_K": {"a": 8.5, "b": 8.5, "c": 4.9}, "isotopically_pure_conductivity_W_per_m_K": 7.3, "conductivity_in_100_nm_grains_W_per_m_K": 5.1, "conductivity_by_axis_within_one_100_nm_grain_W_per_m_K": {"a": 6.0, "b": 6.0, "c": 3.3}, "frequency_below_which_heat_is_carried_in_100_nm_grains_cm-1": {"50%": 107, "90%": 277}, "percent_of_heat_by_the_lowest_three_branches_in_100_nm_grains": 55, "lattice_thermal_diffusivity_mm2_per_s": 2.9, "isochoric_heat_capacity_MJ_per_m3_K": 2.54, "heat_carriers": {"median_free_path_nm": 20, "median_speed_km_per_s": 2.9, "median_lifetime_ps": 6.8, "percent_of_heat_capacity_that_carries_half_the_heat": 1.6}, "frequency_below_which_heat_is_carried_cm-1": {"50%": 78, "90%": 258}, "percent_of_heat_by_frequency_cm-1": {"0 to 50": 33, "50 to 100": 29, "100 to 150": 14, "150 to 200": 7, "200 to 250": 7, "250 to 300": 7, "over 300": 5}, "percent_of_heat_by_branch": {"1": 16, "2": 32, "3": 20, "4": 4, "5": 5, "6": 1, "7 to 21": 22}, "modes_that_carry_the_most_heat": [{"branch": 2, "at": "q = (1/13, 0, 0)", "equivalent_wavevectors": 4, "frequency_cm-1": 25, "speed_km_per_s": 3.7, "lifetime_ps": 250, "percent_of_heat": 9.7}, {"branch": 2, "at": "q = (1/13, 0, 1/5)", "equivalent_wavevectors": 8, "frequency_cm-1": 29, "speed_km_per_s": 3.5, "lifetime_ps": 58, "percent_of_heat": 3.1}, {"branch": 3, "at": "q = (0, 0, 1/5)", "equivalent_wavevectors": 2, "frequency_cm-1": 28, "speed_km_per_s": 5.4, "lifetime_ps": 83, "percent_of_heat": 2.5}, {"branch": 1, "at": "q = (1/13, 0, 1/5)", "equivalent_wavevectors": 8, "frequency_cm-1": 28, "speed_km_per_s": 3.3, "lifetime_ps": 42, "percent_of_heat": 2.0}, {"branch": 3, "at": "q = (1/13, 1/13, 1/5)", "equivalent_wavevectors": 8, "frequency_cm-1": 62, "speed_km_per_s": 5.8, "lifetime_ps": 14, "percent_of_heat": 1.9}, {"branch": 3, "at": "q = (1/13, 0, 0)", "equivalent_wavevectors": 4, "frequency_cm-1": 38, "speed_km_per_s": 5.7, "lifetime_ps": 20, "percent_of_heat": 1.8}, {"branch": 3, "at": "q = (1/13, 1/13, 0)", "equivalent_wavevectors": 4, "frequency_cm-1": 58, "speed_km_per_s": 6.0, "lifetime_ps": 21, "percent_of_heat": 1.8}, {"branch": 3, "at": "q = (1/13, 0, 1/5)", "equivalent_wavevectors": 8, "frequency_cm-1": 45, "speed_km_per_s": 5.4, "lifetime_ps": 14, "percent_of_heat": 1.8}], "heat_capacity_weighted_anharmonic_linewidth_percent_of_frequency": 2.4, "cubic_forces_at_classical_thermal_displacements_percent_of_harmonic": 20, "four_phonon_percent_of_heat_carrying_phonons_scattering": 7, "tunnelling_percent_of_conductivity": 4}, "ground_state": {"method": "r²SCAN", "program": "dft", "energy_above_hull_meV_per_atom": 22, "magnetic_order": "antiferromagnetic"}, "notes_on_the_results": {"notes": ["The forces are those of the antiferromagnetic state that was calculated, at 0 K. Its spins then have less symmetry than the crystal, so the fit averages the force constants over their domains, and misses the harmonic forces by 1.4%. Heat that the spins carry is left out, and so is their scattering of phonons. That scattering would lower the lattice's part, above all where the spins are disordered. In our test at 300 K, MnF₂, MnO and MnTe, and NiO and Fe₂O₃ with a U, came out at 0.7 to 1.4 times their measured conductivities, but Cr₂O₃ at 3.4 times.", "The conductivity would be 8% higher without four-phonon scattering, and unchanged in the relaxation-time approximation.", "Our own correction for the longest sound waves, which phono3py's mesh samples poorly, gives 11% of the conductivity.", "The grains' walls are taken to scatter every phonon. The conductivity in grains includes 0.31 W/(m K) of tunnelling, which was calculated again with the walls' scattering added to the modes' widths. The values by axis within one grain include tunnelling.", "Tunnelling isn't calculated again for the mean values without four-phonon scattering and with one isotope of each element, but is held at 0.31 W/(m K).", "By the fitted force constants, the lowest optical mode at Γ is 126 cm⁻¹, moving the atoms mostly perpendicular to c, with 97% of its kinetic energy on Sr; and the lowest mode of the waves that double the cell, at the zone-boundary point q = (0, 0, 1), is 66 cm⁻¹, moving the atoms mostly perpendicular to c, with 45% of its kinetic energy on Sr, 37% on Cu and 17% on O. A mode can be low because its atoms are heavy, so these shares needn't show which atom is held most loosely.", "A separate calculation of its harmonic spectrum, by frozen waves, found no imaginary mode at its own wavevectors.", "The remaining notes are on the crystal's structure and ground state.", "Without a U, the gap in r²SCAN of a compound with moments on an open d shell can be several times too narrow."]}, "run_times": {"this_property": ["Drawing of randomly displaced supercells: 1 s on 4 vCPUs (AMD EPYC).", "r²SCAN single point, 54 runs (spin-polarised): from 32 s (56 atoms, 24 k-points) to 2.3 min (70 atoms, 45 k-points) on 16 vCPUs (AMD EPYC), summing to 56 min.", "phono3py and FourPhonon, phonon Boltzmann transport with three-phonon scattering and randomly sampled four-phonon processes, after a fit of force constants to given forces (7 atoms, 1,690 three-phonon q-points): 4.2 min on 16 vCPUs (AMD EPYC).", "Together these used 16 vCPU-hours."]}}